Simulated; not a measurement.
{"material": "amorphous Co₇₅B₂₀W₅", "nominal_atomic_percent": {"B": 20.0, "Co": 75.0, "W": 5.0}, "how_its_cells_were_made": "The learned potential PET-OMat-S 1.0 cooled 4 melts of about 100 atoms (starting temperature 2500 to 2800 K) at 70 to 78 K/ps, with its pressure corrected to DFT's, to 45% of their starting temperature, and then to 300 K in a few ps. VASP, in r²SCAN at one k-point, with collinear spin from a ferromagnetic start, then relaxed each glass's atoms and volume at 0 K. So fast a quench leaves more disorder than a real glass has, and the composition may really crystallise or unmix.", "cell": "Number 4 of 4. One cell's values scatter about the glass's.", "atoms_in_the_cell": {"B": 20, "Co": 76, "W": 5}, "structure": {"method": "A learned potential's quench, relaxed in r²SCAN by VASP.", "cubic_cell_side_angstrom": 10.03, "positions_angstrom": {"B": [[3.79, 3.94, 9.62], [8.55, 2.84, 8.59], [9.11, 4.85, 5.05], [6.75, 5.01, 0.4], [1.47, 5.76, 2.42], [1.7, 8.34, 0.11], [6.01, 4.64, 5.57], [4.66, 8.34, 5.73], [8.2, 2.93, 2.94], [1.28, 1.88, 3.55], [7.31, 5.71, 1.89], [5.48, 0.26, 0.72], [5.63, 2.05, 1.15], [1.81, 3.14, 4.78], [0.47, 0.87, 1.01], [7.88, 7.68, 6.55], [5.55, 7.14, 3.26], [1.64, 0.24, 7.34], [3.07, 9.27, 2.47], [8.12, 9.09, 3.84]], "Co": [[3.31, 4.33, 5.63], [4.11, 8.31, 3.83], [8.15, 1.17, 7.43], [9.99, 4.48, 8.73], [5.05, 4.85, 7.32], [9.87, 3.11, 4.33], [9.91, 2.42, 1.97], [0.25, 5.89, 6.68], [5.36, 8.9, 9.15], [1.69, 7.95, 8.07], [7.72, 8.98, 8.41], [5.15, 8.31, 1.54], [4.1, 7.44, 7.43], [3.5, 9.85, 8.08], [9.84, 9.59, 7.85], [3.51, 2.36, 3.92], [7.53, 1.55, 1.61], [6.6, 3.78, 2.05], [8.89, 4.89, 2.89], [2.86, 5.17, 0.9], [4.05, 1.66, 9.85], [0.54, 8.29, 6.07], [0.4, 4.66, 1.11], [1.21, 9.25, 1.81], [2.43, 6.6, 5.96], [6.02, 9.29, 6.86], [9.0, 7.0, 8.24], [1.69, 7.7, 3.94], [9.61, 8.54, 0.0], [8.4, 1.15, 3.92], [6.78, 7.12, 0.04], [5.98, 1.99, 3.5], [0.06, 9.36, 3.99], [3.44, 7.35, 9.64], [1.3, 3.68, 6.65], [6.37, 7.02, 7.74], [2.31, 0.21, 4.02], [5.07, 2.78, 5.74], [6.8, 1.19, 5.56], [4.66, 0.36, 5.02], [8.42, 9.44, 5.82], [5.19, 1.28, 7.58], [7.55, 4.97, 8.56], [6.85, 5.76, 3.86], [6.66, 1.31, 9.36], [5.09, 4.19, 3.8], [8.35, 3.54, 0.42], [3.38, 9.54, 0.49], [4.93, 6.32, 5.36], [8.97, 9.77, 2.03], [8.75, 6.08, 0.46], [0.04, 7.15, 2.2], [5.74, 3.48, 9.65], [6.41, 9.73, 3.02], [7.28, 9.33, 0.61], [9.02, 1.08, 9.76], [1.85, 3.71, 2.73], [8.99, 3.54, 6.69], [7.47, 3.51, 4.76], [2.75, 9.05, 5.99], [2.24, 1.42, 1.79], [3.57, 2.99, 7.83], [7.54, 7.65, 2.42], [1.02, 6.5, 9.9], [4.1, 3.32, 1.72], [1.46, 0.23, 9.45], [6.75, 3.12, 7.34], [1.04, 5.28, 4.43], [5.23, 5.81, 1.76], [7.63, 5.62, 6.25], [6.56, 8.09, 4.8], [2.76, 7.41, 1.78], [4.98, 5.75, 9.38], [0.49, 2.0, 8.03], [2.84, 1.57, 6.18], [4.4, 0.7, 2.37]], "W": [[2.49, 5.3, 8.23], [1.73, 2.97, 9.96], [9.02, 7.08, 4.58], [0.37, 1.12, 5.64], [3.39, 5.81, 3.51]]}}, "density": {"method": "The volume that VASP's r²SCAN gave after the learned potential's quench.", "known_error": "Against 31 measured amorphous metals it was 3% high on average, and its root-mean-square error in a change was 9%.", "g_per_cm3": 9.24}}